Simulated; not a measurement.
{"formula": "AgBiSCl2", "space_group": "Cmcm", "property": "Bader charges", "method": {"name": "r²SCAN, with Bader's analysis of the density", "program": "our DFT code", "known_error": "In our tests on over 100 crystals, our DFT code's and VASP's mean charges of an element differed by 0.01 e in the median, and by about 0.3 e at most, in perchlorates, where our DFT code's match a calculation with all the electrons."}, "notes": ["A Bader charge is not an oxidation state: in a salt it's usually smaller, and in an alloy it also counts how the atoms share the space.", "Our own script averages the atoms' charges, and gives any maximum of the density on a bond between two like atoms of a non-metal or metalloid to those atoms.", "The values leave out spin–orbit coupling.", "The remaining notes are on the crystal's structure and ground state.", "r²SCAN puts Cu's and Ag's filled d levels too high, so such a compound's gap is typically 1 to 2 eV too narrow, and can close.", "With spin–orbit coupling a gap in r²SCAN is usually too narrow, so it needn't be nearer the real one than the gap without."], "values": {"mean_charges_e": {"Ag": 0.53, "Bi": 1.56, "S": -0.78, "Cl": -0.66}, "mean_basin_volumes_Å3": {"Ag": 21.2, "Bi": 21.7, "S": 25.7, "Cl": 26.5}}, "structure": {"cell": {"a": 4.022, "b": 13.846, "c": 8.741}, "sites": [["Ag", "4a", 0, 0, 0], ["Bi", "4c", 0, 0.2911, 0.25], ["S", "4c", 0, 0.9186, 0.25], ["Cl", "8f", 0, 0.3427, 0.5614]], "relaxed_in": "r²SCAN", "starting_structure": "a measured one from the Crystallography Open Database"}, "ground_state": {"method": "r²SCAN", "program": "our DFT code", "energy_above_hull_meV_per_atom": 0, "magnetic_order": "none"}, "run_times": {"this_property": ["Our DFT code, r²SCAN single point with Bader charges (10 atoms, 162 k-points): 17 s on 4 vCPUs (AMD EPYC)."]}}